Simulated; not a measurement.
{"title": "Cl* + H* → HCl(g), at two bonded surface atoms (Ga–Cl and Sb–H) on GaSb(110)", "sort": "recombinative desorption", "process": "epitaxy on GaSb from the vapour, or its doping, pretreatment or contamination", "equation": "Cl* + H* → HCl(g)", "surface": "GaSb(110): unreconstructed, and the face of cleavage rather than the usual one of growth. It is clean but for the reacting site. The site is two bonded surface atoms (Ga and Sb), of which the first bears Cl and the second H. In the equation, * marks a group on the surface.", "series": [{"series": "recombinative desorption, as the reaction changes (crystal: GaSb; face: (110); cover of the other sites: none; site: two bonded surface atoms)", "what_changes": "the reaction", "here": "Cl* + H* → HCl(g), at two bonded surface atoms (Ga–Cl and Sb–H)"}, {"series": "recombinative desorption, as the crystal changes (reaction: Cl* + H* → HCl(g); face: (110); cover of the other sites: none; site: two bonded surface atoms)", "what_changes": "the crystal", "here": "GaSb, at two bonded surface atoms (Ga–Cl and Sb–H)"}, {"series": "recombinative desorption, as the site changes (reaction: Cl* + H* → HCl(g); crystal: GaSb; face: (110); cover of the other sites: none)", "what_changes": "the site", "here": "at two bonded surface atoms (Ga–Cl and Sb–H)"}], "method": {"slab": "The slab has 5 atomic layers, and was built at the bulk's r²SCAN+rVV10 lattice constants. Its lowest layer is held, as is the underside's ending of H. The top's reconstruction and cover were chosen, and weren't tested against others. For this record DFT relaxed all but the 24 held atoms of the slab's 74 (Ga₃₀Sb₃₀H₁₃Cl), in a periodic cell of 12.95 by 12.21 Å at 90° (1.58 nm²) that is 25 Å high.", "dft": "Plane-wave PAW DFT in our DFT code, with a cutoff of 510 eV (around which the plane waves fade out), a 2×2 mesh of k-points shifted from Γ by 0.5 and 0.5 of a step, Gaussian smearing of 0.02 eV and a dipole correction. Each gas is one molecule in a box, at the same cutoff. Structures were converged on r²SCAN+rVV10's own forces, to 0.03 eV/Å unless a doubt says otherwise, by our optimiser, in which a learned potential only chooses the next point. Each energy is then a single point with a search for lower electronic states, magnetic ones included. The values in HSE06-D3(BJ), rev-vdW-DF2, RPBE and ωB97M-V are such single points on r²SCAN+rVV10's structures, and not those methods' own minima or saddles. RPBE has no dispersion term, so can put a state that dispersion binds, as it does a large adsorbed molecule, far too high.", "search": "Paths were searched with the potential PET-MAD (PET-MAD-S 1.6, learned from r²SCAN without spin), with D3(BJ) added. From 1 choice of reacting atoms it relaxed 97 poses with the bonds half made, tried to climb from 3 of them to saddles, and drove the bonds from 10 other starts, and found 13 paths, repeats included. 2 of the lowest paths were then tried in DFT. The record gives one that runs downhill from the gas if there is one, and otherwise the lowest, preferring those without side reactions. Each saddle has a negative curvature in DFT, and was followed down on both sides. A lower path, or another reaction altogether, may exist.", "zero_point_terms": "They are harmonic, from the vibrations of 8 atoms at and around the reacting bonds, with all the others held. Each is for r²SCAN+rVV10's own states, and needn't suit a method whose value is between others.", "warnings": "The optimiser's points go through the program's interface for dynamics, which can warn of a trajectory's energy whenever the search jumps to an unrelated structure. A real change of electronic state at a given structure shows against its single point, and is then listed as a doubt."}, "known_errors": ["This sort of step missed our check against measurements. Against 6 measured barriers to the desorption of H₂ from Si, Ge and diamond, and of HCl and HBr from Ge, with zero-point terms added and the lowest of our mechanisms for each, r²SCAN+rVV10 was off by 0.33 eV on average (15% of their mean size), and too high in 4. On the same structures the error was 0.34 eV (15%) in HSE06-D3(BJ), 0.43 eV (19%) in rev-vdW-DF2, 0.49 eV (21%) in RPBE. Of 8 differences over 0.3 eV between those cases, r²SCAN+rVV10 had the right sign in 8, and was off by 0.63 eV (39%) on average. Most of the references rest on desorption peaks with an assumed prefactor, and are uncertain by about 15%. The largest misses, on diamond, are each for one mechanism. ", "In 94 random steps of this kind, a second search with two to four times the tries found a path more than 0.1 eV lower, or one with no barrier, in 6, where barriers averaged 1.0 eV. Six slower ones hadn't ended, and neither search can find a mechanism that wasn't among its routes.", "On our structures, mostly of non-metals, VASP's single points repeated 133 of r²SCAN+rVV10's barriers to 0.008 eV on average (1% of their mean size), and 159 reaction energies to 0.012 eV (1%). A finer k-mesh moved such values by under 0.01 eV on average (under 1%), and by 0.17 eV at most.", "Energies are electronic ones, extrapolated to no smearing, with no zero-point, thermal or entropy terms and no spin–orbit coupling. They hold for this slab and coverage, and the slab's size wasn't varied for this case."], "reacting_bonds": {"site_and_mechanism": "the two groups join and leave", "bonds_to_form": ["Cl74–H73"], "bonds_to_break": ["Sb4–H73"], "bonds_free_to_break_or_stay": ["Ga8–Cl74"]}, "outcome": "One saddle was found on the path.", "values": [{"quantity": "barrier", "definition": "The energy of the saddle less that of the surface before the step. The path itself starts 0.36 eV above the latter, and no barrier between those two was calculated.", "eV": {"r²SCAN+rVV10": 1.28, "HSE06-D3(BJ)": 1.37, "rev-vdW-DF2": 1.12, "RPBE": 1.12, "ωB97M-V": 1.6}, "agreement": "The slab's 4 methods with dispersion span 0.48 eV, or 38% of r²SCAN+rVV10's value.", "zero_point_term_to_add_eV": {"r²SCAN+rVV10": -0.09}}, {"quantity": "reverse barrier", "definition": "The energy of the saddle less that of the path's end.", "eV": {"r²SCAN+rVV10": 0.43, "HSE06-D3(BJ)": 0.52, "rev-vdW-DF2": 0.39, "RPBE": 0.44, "ωB97M-V": 0.75}, "agreement": "The slab's 4 methods with dispersion span 0.36 eV, or 84% of r²SCAN+rVV10's value.", "zero_point_term_to_add_eV": {"r²SCAN+rVV10": -0.1}}, {"quantity": "reaction energy", "definition": "The energy of the products apart less that of the surface before the step. It's negative where the step releases energy. The surface after is the lowest of 2 relaxed forms.", "eV": {"r²SCAN+rVV10": 1.14, "HSE06-D3(BJ)": 1.19, "rev-vdW-DF2": 0.96, "RPBE": 0.59, "ωB97M-V": 1.18}, "agreement": "The slab's 4 methods with dispersion agree on the sign, and span 0.23 eV, or 20% of r²SCAN+rVV10's value. RPBE, without dispersion, has the same sign as r²SCAN+rVV10.", "zero_point_term_to_add_eV": {"r²SCAN+rVV10": -0.03}}, {"quantity": "reaction energy before anything leaves", "definition": "The energy of the path's end less that of the surface before the step.", "eV": {"r²SCAN+rVV10": 0.85, "HSE06-D3(BJ)": 0.85, "rev-vdW-DF2": 0.73, "RPBE": 0.69, "ωB97M-V": 0.85}, "agreement": "The slab's 4 methods with dispersion agree on the sign, and span 0.12 eV, or 14% of r²SCAN+rVV10's value. RPBE, without dispersion, has the same sign as r²SCAN+rVV10.", "zero_point_term_to_add_eV": {"r²SCAN+rVV10": 0.01}}, {"quantity": "desorption energy of what leaves", "definition": "The energy of the products apart less that of the path's end. It includes the surface's relaxation afterwards, and no barrier to it was searched for.", "eV": {"r²SCAN+rVV10": 0.29, "HSE06-D3(BJ)": 0.34, "rev-vdW-DF2": 0.23, "RPBE": -0.09, "ωB97M-V": 0.33}, "agreement": "The slab's 4 methods with dispersion agree on the sign, and span 0.11 eV, or 38% of r²SCAN+rVV10's value. RPBE, without dispersion, has the opposite sign to r²SCAN+rVV10.", "zero_point_term_to_add_eV": {"r²SCAN+rVV10": -0.03}}], "rate_constants": {"about": "log₁₀ of rates in s⁻¹ over one saddle at one site, by harmonic transition-state theory. Each takes its method's energies, and r²SCAN+rVV10's quantum vibrations of the atoms that the zero-point terms cover, with those under 50 cm⁻¹ raised to that. The spread is that of the methods with dispersion. It isn't the whole error, since tunnelling, other paths, anharmonic motion and the other atoms' entropy are left out. None is given where a barrier is too low for the theory, or from a molecule that the method binds by under 3kT. They haven't been checked against measurements, and aren't rates of growth or etching.", "tables": [{"of": "From the surface before the step over the saddle.", "rates": [{"celsius": 400, "log10_per_second": {"r²SCAN+rVV10": 4.1, "HSE06-D3(BJ)": 3.4, "rev-vdW-DF2": 5.2, "RPBE": 5.2, "ωB97M-V": 1.7}, "spread_in_decades": 3.5}, {"celsius": 550, "log10_per_second": {"r²SCAN+rVV10": 5.7, "HSE06-D3(BJ)": 5.2, "rev-vdW-DF2": 6.7, "RPBE": 6.7, "ωB97M-V": 3.8}, "spread_in_decades": 2.9}, {"celsius": 700, "log10_per_second": {"r²SCAN+rVV10": 6.9, "HSE06-D3(BJ)": 6.4, "rev-vdW-DF2": 7.7, "RPBE": 7.7, "ωB97M-V": 5.3}, "spread_in_decades": 2.4}]}, {"of": "Backwards from the path's end over the saddle. The molecule can desorb instead, so this doesn't rank gases by how readily they react.", "rates": [{"celsius": 400, "log10_per_second": {"r²SCAN+rVV10": 9.1, "HSE06-D3(BJ)": 8.4, "rev-vdW-DF2": 9.4, "RPBE": null, "ωB97M-V": 6.7}, "spread_in_decades": 2.7}, {"celsius": 550, "log10_per_second": {"r²SCAN+rVV10": 9.5, "HSE06-D3(BJ)": 9.0, "rev-vdW-DF2": null, "RPBE": null, "ωB97M-V": 7.6}}, {"celsius": 700, "log10_per_second": {"r²SCAN+rVV10": 9.9, "HSE06-D3(BJ)": 9.4, "rev-vdW-DF2": null, "RPBE": null, "ωB97M-V": 8.2}}]}]}, "states": {"about": "All of these are r²SCAN+rVV10's, unless a key names another method. An atom's number is its place in the cell, and a bonded neighbour is any atom within about 1.3 times the sum of the covalent radii, which at a saddle can be a mere contact. Energies count from the surface before the step, with any arriving gas far away. An imaginary wavenumber is from DFT's curvature along a direction that the optimiser's model gave, so its size is a lower limit. Stiff vibrations are the harmonic ones above 1300 cm⁻¹, of the atoms around the reacting bonds alone. A slab's gap and edges are those of the whole thin slab at its k-points, surface states and underside included, so they aren't the material's own. Those points omit Γ, so they can overstate even the slab's gap, and serve only to compare states. Where a molecule has no bound empty level, its LUMO is a state of its box. The dipole is the whole cell's, and is positive where its positive end is on top.", "in_order": [{"state": "the surface before the step", "is": "a minimum", "energy_eV": 0.0, "lengths_Å": {"Cl74–H73": 4.47, "Sb4–H73": 1.7, "Ga8–Cl74": 2.2}, "stiff_vibrations_per_cm": [1934], "bonded_neighbours_Å": {"Sb4": "H73 1.70, Ga7 2.64, Ga16 2.66, Ga8 2.73", "Ga8": "Cl74 2.20, Sb5 2.63, Sb20 2.64, Sb4 2.73", "H73": "Sb4 1.70", "Cl74": "Ga8 2.20"}, "bader_charges_e": {"Sb4": 0.03, "Ga8": 0.71, "H73": -0.28, "Cl74": -0.64}, "gap_eV": {"r²SCAN+rVV10": 1.38, "HSE06-D3(BJ)": 1.74}, "band_edges_from_the_vacuum_eV": {"r²SCAN+rVV10": {"highest_filled": -5.27, "lowest_empty": -3.89}, "HSE06-D3(BJ)": {"highest_filled": -5.43, "lowest_empty": -3.69}}, "dipole_e_Å": -0.17}, {"state": "the path's start", "is": "a minimum", "energy_eV": 0.36, "lengths_Å": {"Cl74–H73": 3.1, "Sb4–H73": 1.77, "Ga8–Cl74": 2.18}, "other_bonds_since_the_reactants": "Ga8–H73 formed, and Sb4–Ga8 parted"}, {"state": "the saddle", "is": "a saddle", "energy_eV": 1.28, "lengths_Å": {"Cl74–H73": 1.66, "Sb4–H73": 2.0, "Ga8–Cl74": 2.43}, "angles_deg": {"Sb4–H73–Cl74": 169, "Ga8–Cl74–H73": 54}, "imaginary_wavenumber_per_cm": 651, "bonded_neighbours_Å": {"Sb4": "H73 2.00, Ga7 2.64, Ga16 2.70, Ga8 2.88", "Ga8": "H73 1.98, Cl74 2.43, Sb20 2.61, Sb5 2.62, Sb4 2.88", "H73": "Cl74 1.66, Ga8 1.98, Sb4 2.00", "Cl74": "H73 1.66, Ga8 2.43"}, "bader_charges_e": {"Sb4": -0.24, "Ga8": 0.56, "H73": 0.04, "Cl74": -0.52}, "gap_eV": {"r²SCAN+rVV10": 1.39, "HSE06-D3(BJ)": 1.74}, "dipole_e_Å": -0.11}, {"state": "the path's end", "is": "a minimum", "energy_eV": 0.85, "lengths_Å": {"Cl74–H73": 1.29, "Sb4–H73": 3.4, "Ga8–Cl74": 2.92}, "stiff_vibrations_per_cm": [2882], "bonded_neighbours_Å": {"Sb4": "Ga7 2.62, Ga8 2.64, Ga16 2.67", "Ga8": "Sb20 2.62, Sb5 2.63, Sb4 2.64", "H73": "Cl74 1.29", "Cl74": "H73 1.29"}, "bader_charges_e": {"Sb4": -0.34, "Ga8": 0.39, "H73": 0.31, "Cl74": -0.31}, "gap_eV": {"r²SCAN+rVV10": 1.37, "HSE06-D3(BJ)": 1.72}, "dipole_e_Å": 0.2}, {"state": "the surface after the step", "is": "a minimum", "bonded_neighbours_Å": {"Sb4": "Ga7 2.63, Ga8 2.63, Ga16 2.67", "Ga8": "Sb20 2.61, Sb5 2.63, Sb4 2.63"}, "bader_charges_e": {"Sb4": -0.29, "Ga8": 0.33}, "gap_eV": {"r²SCAN+rVV10": 1.35, "HSE06-D3(BJ)": 1.69}, "band_edges_from_the_vacuum_eV": {"r²SCAN+rVV10": {"highest_filled": -5.06, "lowest_empty": -3.72}, "HSE06-D3(BJ)": {"highest_filled": -5.2, "lowest_empty": -3.51}}, "dipole_e_Å": 0.03}, {"state": "the leaving gas", "is": "a molecule of HCl", "lengths_Å": {"Cl74–H73": 1.28}, "stiff_vibrations_per_cm": [2970], "bonded_neighbours_Å": {"H73": "Cl74 1.28", "Cl74": "H73 1.28"}, "bader_charges_e": {"H73": 0.29, "Cl74": -0.29}, "homo_lumo_gap_eV": {"r²SCAN+rVV10": 7.77, "HSE06-D3(BJ)": 8.29}}]}, "structures": {"about": "Positions in Å of the reacting groups and the atoms that hold them, with the vacuum along +z. The slab is periodic in its plane, so two bonded atoms may be printed a cell apart. The minima and saddles are r²SCAN+rVV10's.", "the path's start": "Sb4 2.05 4.24 16.24; Sb5 6.49 4.22 16.32; Ga7 -0.11 5.54 15.51; Ga8 4.80 6.16 15.92; Ga16 2.11 2.96 13.89; Sb20 4.36 7.60 13.79; H73 3.08 5.50 15.55; Cl74 4.35 7.31 17.73", "the saddle": "Sb4 2.11 4.22 16.31; Sb5 6.47 4.21 16.31; Ga7 -0.05 5.53 15.55; Ga8 4.46 5.76 15.69; Ga16 2.20 3.03 13.89; Sb20 4.29 7.55 13.80; H73 2.98 5.88 16.99; Cl74 3.93 7.06 17.67", "the path's end": "Sb4 2.16 4.29 16.28; Sb5 6.48 4.26 16.28; Ga7 0.00 5.57 15.53; Ga8 4.34 5.63 15.60; Ga16 2.16 3.00 13.94; Sb20 4.32 7.56 13.84; H73 3.49 6.50 18.50; Cl74 4.35 7.31 17.99"}, "run_times": ["relaxations with the learned potential PET-MAD and D3(BJ) (74 atoms): 20 s on 8 vCPUs (Intel Xeon).", "search for the step's paths with the learned potential PET-MAD and D3(BJ) (74 atoms): 468 s on 16 vCPUs (AMD EPYC).", "r²SCAN+rVV10 relaxation in our DFT code, with the learned potential PET-MAD choosing the steps, 3 runs (72 to 74 atoms): 57 to 88 s each on 16 vCPUs (AMD EPYC).", "r²SCAN+rVV10 single point in our DFT code, with a search for lower electronic states, 7 runs (72 to 74 atoms): 177 to 331 s each on 16 vCPUs (AMD EPYC 9755, Intel Xeon, Intel Xeon Platinum 8488C).", "r²SCAN+rVV10 search for saddles and their ends in our DFT code, with the learned potential PET-MAD choosing the steps (74 atoms): 814 s on 16 vCPUs (AMD EPYC).", "r²SCAN+rVV10 relaxation of a molecule in our DFT code, with the learned potential PET-MAD choosing the steps (2 atoms): 20 s on 8 vCPUs (Intel Xeon).", "r²SCAN+rVV10 single point of a molecule in our DFT code, with a search for lower electronic states (2 atoms): 16 s on 8 vCPUs (AMD EPYC 9755).", "rev-vdW-DF2 single point of a molecule in our DFT code, with a search for lower electronic states (2 atoms): 14 s on 8 vCPUs (AMD EPYC 9755).", "RPBE single point of a molecule in our DFT code, with a search for lower electronic states (2 atoms): 7 s on 8 vCPUs (AMD EPYC 9755).", "HSE06-D3(BJ) single point of a molecule in our DFT code, with a search for lower electronic states (2 atoms): 15 s on 8 vCPUs (AMD EPYC 9755).", "ωB97M-V single point of a molecule in our DFT code, with a search for lower electronic states (2 atoms): 45 s on 8 vCPUs (AMD EPYC 9755).", "rev-vdW-DF2 single point in our DFT code, with a search for lower electronic states (74 atoms): 71 s on 16 vCPUs (AMD EPYC).", "RPBE single point in our DFT code, with a search for lower electronic states (74 atoms): 142 s on 16 vCPUs (Intel Xeon).", "HSE06-D3(BJ) single point in our DFT code, with a search for lower electronic states (74 atoms): 1,734 s on 16 vCPUs (Intel Xeon).", "ωB97M-V single point in our DFT code, with a search for lower electronic states (74 atoms): 3,880 s on 16 vCPUs (AMD EPYC).", "rev-vdW-DF2 single points on 3 structures in our DFT code, with a search for lower electronic states (74 atoms): 786 s on 16 vCPUs (Intel Xeon).", "RPBE single points on 3 structures in our DFT code, with a search for lower electronic states (74 atoms): 204 s on 16 vCPUs (AMD EPYC).", "HSE06-D3(BJ) single points on 3 structures in our DFT code, with a search for lower electronic states (74 atoms): 3,364 s on 16 vCPUs (Intel Xeon).", "ωB97M-V single points on 3 structures in our DFT code, with a search for lower electronic states (74 atoms): 25,656 s on 16 vCPUs (Intel Xeon).", "r²SCAN+rVV10 force constants by finite differences in our DFT code, 4 runs (72 to 74 atoms): 715 to 2,280 s each on 16 vCPUs (AMD EPYC, Intel Xeon).", "r²SCAN+rVV10 force constants by finite differences in our DFT code (2 atoms): 34 s on 8 vCPUs (AMD EPYC 9755)."]}